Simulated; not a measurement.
{"formula": "Mg2Ge", "space_group": "Fm-3m", "property": "the elastic constants, and the bulk, shear and Young's moduli", "method": {"name": "small strains, starting from the crystal as relaxed in revTPSS", "program": "VASP 6.6.1", "run_in": "revTPSS", "as_run": ["VASP strained the relaxed crystal, in revTPSS."], "in_general": "The cell is strained slightly along each independent direction, its atoms are relaxed, and the elastic constants are read from the stresses, in the ground state's own method and magnetic order. The moduli are Hill's means for a dense polycrystal at 0 K. They say how a perfect crystal gives at first, and nothing of when it yields or breaks. Our DFT code, VASP or ABINIT gives the forces and stresses, and our own scripts fit the constants to them. Outside our DFT code they also relax the atoms, and they correct VASP's stress for its cutoff."}, "notes": ["VASP strained the relaxed crystal, in revTPSS."], "structure": {"cell": {"a": 6.368}, "sites": [["Mg", "8c", 0.25, 0.25, 0.25], ["Ge", "4a", 0, 0, 0]], "relaxed_in": "revTPSS", "starting_structure": "a measured one from the Crystallography Open Database"}, "values": {"bulk_modulus_in_GPa": 53, "shear_modulus_in_GPa": 45, "Young's_modulus_in_GPa": 105}, "notes_on_the_results": {"notes": ["Elastic constants in GPa (atoms relaxed under strains of about 1%): C₁₁ = 114, C₁₂ = 23.0, C₄₄ = 44.4.", "A polycrystal, by Hill's mean: bulk modulus 53.5 GPa, shear modulus 44.9 GPa, Young's modulus 105 GPa, Poisson's ratio 0.17."]}, "run_times": {"this_calculation": ["The learned potential PET-OMat, finite-difference Hessian to precondition DFT's relaxation, 2 runs (3 atoms): 11 s each on 4 vCPUs (Intel Xeon).", "VASP, revTPSS relaxation in a fixed cell for the elastic constants, 2 runs (3 atoms, 16×16×16 k-mesh, 2 steps): 2.4 min each on 16 vCPUs (Intel Xeon).", "Together these used 77 vCPU-minutes."]}}